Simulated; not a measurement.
{"formula": "TlCaMnBr5", "space_group": "C2/c", "property": "altermagnetism and spin splitting", "method": {"name": "r²SCAN+U+rVV10 (U = 1.7 eV on Mn)", "program": "dft", "known_error": "Its classing of a given order agreed with a second analysis for all 137 antiferromagnets in our tests, so it is as sure as the calculated order and structure."}, "notes": ["These values belong to the calculated collinear order, which may well not be the real one, and another order would have others.", "The values leave out spin–orbit coupling.", "The remaining notes are on the crystal's structure and ground state.", "In our tests on five chlorides and bromides, the gap in r²SCAN with a U was up to 1.5 eV too narrow.", "With spin–orbit coupling a gap in r²SCAN+U+rVV10 is usually too narrow, so it needn't be nearer the real one than the gap without.", "r²SCAN+U+rVV10 can choose the wrong magnetic order, or give one to a crystal that really has none."], "caution": "The crystal's structure or ground state is in some doubt; see the notes after the results.", "values": {"is_altermagnet": false, "largest_spin_moment_within_a_sphere_μB": 4.43}, "structure": {"cell": {"a": 9.25, "b": 12.476, "c": 10.085, "beta": 111.96}, "sites": [["Tl", "4e", 0, 0.3495, 0.25], ["Ca", "4a", 0, 0, 0], ["Mn", "4e", 0, 0.68, 0.25], ["Br", "4e", 0, 0.0936, 0.25], ["Br", "8f", 0.1282, 0.2079, 0.6187], ["Br", "8f", 0.1804, 0.4324, 0.9531]], "relaxed_in": "r²SCAN+U+rVV10 (U = 1.7 eV on Mn)", "starting_structure": "a calculated one from the Alexandria database"}, "ground_state": {"method": "r²SCAN+U+rVV10", "program": "dft", "energy_above_hull_meV_per_atom": 64, "magnetic_order": "antiferromagnetic", "kind_of_order_is_decided_in_this_method": false}, "notes_on_the_results": {"notes": ["In the calculated order, spins are opposed in all of the Mn–Mn pairs at 5.69 Å and in all at 6.75 Å. The real crystal's pattern can be another.", "It isn't an altermagnet, since an inversion takes one spin's atoms to the other's, which makes the two spins' bands the same at every k-point. None of the orders that were searched is one.", "The remaining notes are on the crystal's structure and ground state.", "The magnetic order is undecided, since the lowest states are too close to rank with confidence.", "The gap depends on the order: in r²SCAN+U+rVV10 and on the same k-points, another state, with a net moment of 5.0 μB per formula unit, has a gap that is 0.08 eV narrower."]}}